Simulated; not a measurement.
{"property": "formation energy and charge levels of a defect in a 2D semiconductor or insulator", "host": "monolayer SnSe (puckered)", "formula": "SnSe", "defect": "H on a site of Se", "symbol": "H_Se", "series": ["Atoms on a site of Se, in monolayer SnSe, with what is put in changing", "Monolayers with H on the site of an anion, with the host changing"], "method": "Plane-wave PAW DFT in our DFT code, on a free-standing monolayer that repeats only in its plane, with no symmetry and no vibrations. r²SCAN+rVV10 made 77 rough relaxations in a cell of 48 sites at one k-point, from different sites, remade bonds, random moves and net spins, and from the lowest neutral shapes among 120 relaxations in a learned potential. The search had no starts from the learned potential PET-MAD. In 3,051 other cases its starts gave a neutral form over 0.1 eV (4% of a typical gap) below the other first starts' in 1.0%, and such a form of another defect in 2.4%. That test covered only neutral states. r²SCAN+rVV10 relaxed the lowest few at each charge in the main cell of 100 sites at Γ, and HSE06, which has no dispersion here, relaxed the lowest few of those, and each charge's shape at the next. r²SCAN+rVV10 also tried HSE06's lowest. rev-vdW-DF2 relaxed only r²SCAN+rVV10's lowest, or failing that HSE06's. Each of these three functionals has its own lattice, which is held. Forces were brought under 0.025 eV/Å. The charges from −2 to +2 were tried. The screened hybrid is a single point on HSE06's structure. It is r²SCAN with a share of exact exchange that follows the sheet's calculated screening, from 7% at short range to 100% at long range. Spin–orbit coupling is only in the values that name it, which are single points with any moment along the normal. Each listed charge's lowest state in the main cell was tested by our DFT code's search for lower electronic states. A charged cell is corrected to a lone defect by our own form of the dielectric-slab correction (after Komsa and others, Phys. Rev. X 4, 031044), with r²SCAN+rVV10's static polarisabilities and the far atoms' potentials.", "lab_check_and_known_error": "This kind missed its lab check for levels, sites and ionisation energies, and passed it for the type of doping. The levels were measured by tunnelling in Mo and W dichalcogenides on substrates, while these sheets are free, and are themselves uncertain by 0.1 to 0.35 eV. With spin–orbit shifts added, HSE06's one-electron levels missed 21 measured depths by 0.30 eV on average (14% of the gap, against a mark of 10%), mostly by being shallower, and ordered 87% of clearly different pairs rightly. Its charge transition levels missed 12 by 0.29 eV (15%), the screened hybrid's by 0.27 (14%), and both ordered only 55% rightly. HSE06 had the measured type of doping in 24 of 26 cases, and the site, shape or spin in 10 of 14, some of them measured on thicker crystals, and two hosts' ionisation energies missed by 3% on average. Before doubtful measurements were set aside those were 25 of 29, 10 of 15 and, for three hosts, 6%. No formation energy was checked against a measurement. In r²SCAN+rVV10, and mostly in Mo and W dichalcogenides, a cell about twice as large moved formation energies and levels by 0.02 eV on average (under 1% of the mean energy or gap), though a shallow carrier's can move by 0.2. In that functional VASP repeated 49 formation energies to 0.02 eV on average (0.7% of their mean size), and 99 levels to under 0.01 eV (0.3% of the gap). In 59 cases from across this kind, a search with three times the starts found an HSE06 state that was over 0.1 eV lower (4% of a typical gap) at 10 of 195 charges, by up to 0.85 eV, though at none in a Mo or W dichalcogenide.", "definitions": "A defect counts as named while its guests stay near their sites and no other atom leaves its own by most of a bond. Other defects of the same atoms, such as swaps, weren't searched in full. Charge transition levels are thermodynamic, between the lowest shapes and spins found at each charge, and include the weakly screened energy of charging a sheet in vacuum. Of the band gaps, only the screened hybrid's and G₀W₀'s have that energy too, so a level just beyond another method's edge (a negative depth) can be inside a free sheet's gap. The screened hybrid's depths can be a few tenths of an eV too large, as its gap is mostly wider than G₀W₀'s and lacks spin–orbit coupling. A substrate or a dielectric would narrow the gap, and make donors and acceptors shallower. A carrier spreads over the cell if its mean weight on the outer half of the atoms is over 60% of that on all. A charge that is only such a carrier isn't counted, and a method that doesn't hold a charge has no value for its levels. A defect that is positive at mid-gap acts as a donor, and one that is negative as an acceptor, while a neutral one may still be a deep trap. There two charges are given where a level lies within 0.1 eV, and a neutral defect's spread carrier counts as given up. The screening length is 2π times the in-plane polarisability. One-electron levels are Kohn–Sham eigenvalues above that method's valence band, aligned by the far atoms with no charge correction. They're among the ten bands on either side of the last filled one, less those that spread over the cell. Without spin or spin–orbit coupling each holds two electrons. HSE06's solid reservoirs have r²SCAN+rVV10's cells, which are scaled to its own minimum unless they hold layers, chains or molecules. In a limit that is rich in one of the host's elements, the monolayer sets the other's, and no further compound is considered. A method in which the monolayer is unstable against its elements has no such limits. Heights count from the bent sheet, and nearest atoms are in Å from the defect's middle, with z along the normal. Moments are Hirshfeld's. A small v is a vacancy.", "notes": ["H_Se(0) is counted, in r²SCAN+rVV10 and the runs that start from it, with another shape. There: One Sn lies 0.16 Å inwards and 1.13 Å sideways from a site of Sn, with 1 H at 2.00 Å, 1 Se at 2.68 Å and 1 Sn at 3.26 Å. From it, that site's other neighbours are 1 Se at 3.27 Å. One H lies 0.94 Å inwards and 0.42 Å sideways from a site of Se, with 2 Sn at 1.94 and 2.00 Å. From it, that site's other neighbours are 1 Sn at 3.47 Å. Those two sites are 2.81 Å apart. The sheet bends by 0.2 Å across the cell.", "H_Se(-2) fits the model of its charge poorly, so its correction is less sure.", "At the charge +2, r²SCAN+rVV10 didn't hold a further hole at the defect.", "In the screened hybrid the charge -2 is stable over less than 0.15 eV, which is within the method's error."], "host_values": {"lattice_constants_Å": {"HSE06": [4.196, 4.51], "r²SCAN+rVV10": [4.168, 4.492], "rev-vdW-DF2": [4.267, 4.393]}, "bonds_in_HSE06_Å": {"Sn–Se": [2.69, 2.82]}, "band_gap_eV": {"HSE06": 1.6, "screened hybrid": 2.19, "r²SCAN+rVV10": 1.39, "rev-vdW-DF2": 1.01, "r²SCAN+rVV10 with spin–orbit coupling": 1.3, "G₀W₀ from r²SCAN, on HSE06's structure": 2.22}, "valence_band_from_the_vacuum_eV": {"HSE06": -4.77, "screened hybrid": -5.08, "r²SCAN+rVV10": -4.65, "rev-vdW-DF2": -4.53, "r²SCAN+rVV10 with spin–orbit coupling": -4.64}, "static_screening_length_in_r²SCAN+rVV10_Å": 116.7, "carriers_trapped_by_the_perfect_sheet": {"about": "In the same cells and methods, the sheet with no defect was searched for a pair of holes or of electrons that traps itself, from joined atoms and broken bonds, and in HSE06 for a single carrier, from a few distortions. A positive depth means that they are lower trapped than in the band, and a negative one that the state is metastable. No barrier to trapping was calculated, and none of this was checked against a measurement.", "states": [{"carriers": "two electrons", "structure_in_HSE06": "Of the host's atoms, these have drawn together: Se–Sn from 3.37 to 2.87 Å, Se–Sn from 3.37 to 2.95 Å and Sn–Sn from 4.20 to 3.13 Å. Of the host's atoms, these have drawn apart: Se–Sn from 2.82 to 3.43 Å (×2). The sheet bends by 0.4 Å across the cell.", "transition": "(0/-2)", "below_the_conduction_band_eV": {"HSE06": -0.22, "screened hybrid": 0.1, "r²SCAN+rVV10": -0.31}}]}, "formation_energy_eV_per_formula_unit": {"HSE06": -0.79, "r²SCAN+rVV10": -0.65, "rev-vdW-DF2": -0.69}}, "formation_energy_when_neutral_eV": {"caution": "Some of these results are doubtful; see the notes after them.", "from H₂ gas and solid Se (P3_121)": {"HSE06": 2.47, "r²SCAN+rVV10": 2.4, "rev-vdW-DF2": 2.25}, "on the two limits": "They are lower bounds, since a guest's own compounds with the host's elements may form first, which can raise them by several eV.", "Sn-rich, with H from H₂ gas": {"HSE06": 1.68, "r²SCAN+rVV10": 1.75, "rev-vdW-DF2": 1.57}, "Se-rich, with H from H₂ gas": {"HSE06": 2.47, "r²SCAN+rVV10": 2.4, "rev-vdW-DF2": 2.25}, "notes_on_the_results": {"caution": ["At the charge 0, r²SCAN+rVV10 has another shape or spin than HSE06, and rev-vdW-DF2 starts from that."]}}, "charge_with_the_Fermi_level_at_mid_gap": {"HSE06": "+1", "screened hybrid": "+1", "r²SCAN+rVV10": "+1", "rev-vdW-DF2": "+1"}, "charges_stable_within_the_gap": {"HSE06": [1, -1], "screened hybrid": [1, -1, -2]}, "charge_transition_levels": [{"transition": "(+1/0)", "from_the_vacuum_eV": {"HSE06": -3.62, "screened hybrid": -3.67, "r²SCAN+rVV10": -3.71, "rev-vdW-DF2": -3.71, "r²SCAN+rVV10 with spin–orbit coupling": -3.73}, "above_the_valence_band_eV": {"HSE06": 1.15, "screened hybrid": 1.41, "r²SCAN+rVV10": 0.95, "rev-vdW-DF2": 0.83, "r²SCAN+rVV10 with spin–orbit coupling": 0.92}, "below_the_conduction_band_eV": {"HSE06": 0.45, "screened hybrid": 0.78, "r²SCAN+rVV10": 0.44, "rev-vdW-DF2": 0.18, "r²SCAN+rVV10 with spin–orbit coupling": 0.38}, "notes_on_the_results": {"caution": ["At the charge 0, r²SCAN+rVV10 has another shape or spin than HSE06, and rev-vdW-DF2 starts from that. In HSE06 the charge 0 is never the lowest (negative U)."]}}, {"transition": "(0/-1)", "caution": "Some of these results are doubtful; see the notes after them.", "from_the_vacuum_eV": {"HSE06": -4.01, "screened hybrid": -4.08, "r²SCAN+rVV10": -4.0, "rev-vdW-DF2": -3.94, "r²SCAN+rVV10 with spin–orbit coupling": -4.01}, "above_the_valence_band_eV": {"HSE06": 0.76, "screened hybrid": 1.0, "r²SCAN+rVV10": 0.66, "rev-vdW-DF2": 0.59, "r²SCAN+rVV10 with spin–orbit coupling": 0.63}, "below_the_conduction_band_eV": {"HSE06": 0.84, "screened hybrid": 1.19, "r²SCAN+rVV10": 0.73, "rev-vdW-DF2": 0.42, "r²SCAN+rVV10 with spin–orbit coupling": 0.67}, "notes_on_the_results": {"caution": ["At the charge 0, r²SCAN+rVV10 has another shape or spin than HSE06, and rev-vdW-DF2 starts from that. At the charge -1 the same atoms were 0.3 eV lower as another defect, in r²SCAN+rVV10's rough search, which isn't counted. In HSE06 the charge 0 is never the lowest (negative U)."]}}, {"transition": "(-1/-2)", "caution": "Some of these results are doubtful; see the notes after them.", "from_the_vacuum_eV": {"HSE06": -2.99, "screened hybrid": -3.1, "r²SCAN+rVV10": -3.07, "rev-vdW-DF2": -3.13, "r²SCAN+rVV10 with spin–orbit coupling": -3.09}, "above_the_valence_band_eV": {"HSE06": 1.78, "screened hybrid": 1.99, "r²SCAN+rVV10": 1.58, "rev-vdW-DF2": 1.4, "r²SCAN+rVV10 with spin–orbit coupling": 1.56}, "below_the_conduction_band_eV": {"HSE06": -0.18, "screened hybrid": 0.21, "r²SCAN+rVV10": -0.19, "rev-vdW-DF2": -0.39, "r²SCAN+rVV10 with spin–orbit coupling": -0.25}, "notes_on_the_results": {"caution": ["In HSE06 and the screened hybrid the perfect sheet's own level for trapped electrons is deeper than this one or within 0.2 eV of it, so in this step the defect holds them little better, if at all. At the charge -1 the same atoms were 0.3 eV lower as another defect, in r²SCAN+rVV10's rough search, which isn't counted."]}}, {"transition": "(+1/-1)", "caution": "Some of these results are doubtful; see the notes after them.", "from_the_vacuum_eV": {"HSE06": -3.82, "screened hybrid": -3.88, "r²SCAN+rVV10": -3.85, "rev-vdW-DF2": -3.82, "r²SCAN+rVV10 with spin–orbit coupling": -3.87}, "above_the_valence_band_eV": {"HSE06": 0.96, "screened hybrid": 1.2, "r²SCAN+rVV10": 0.8, "rev-vdW-DF2": 0.71, "r²SCAN+rVV10 with spin–orbit coupling": 0.77}, "below_the_conduction_band_eV": {"HSE06": 0.64, "screened hybrid": 0.99, "r²SCAN+rVV10": 0.59, "rev-vdW-DF2": 0.3, "r²SCAN+rVV10 with spin–orbit coupling": 0.53}, "notes_on_the_results": {"caution": ["At the charge -1 the same atoms were 0.3 eV lower as another defect, in r²SCAN+rVV10's rough search, which isn't counted."]}}], "agreement_of_the_methods": "HSE06, r²SCAN+rVV10 and rev-vdW-DF2 agree on the sign of the formation energy from the elements, and span 0.22 eV, or 9% of the largest. HSE06, screened hybrid, r²SCAN+rVV10 and rev-vdW-DF2 agree on its charge at mid-gap. From the vacuum, the 4 functionals' (+1/0) levels span 0.09 eV, or 6% of HSE06's gap. From the vacuum, the 4 functionals' (0/-1) levels span 0.14 eV, or 9% of HSE06's gap. From the vacuum, the 4 functionals' (-1/-2) levels span 0.14 eV, or 9% of HSE06's gap. From the vacuum, the 4 functionals' (+1/-1) levels span 0.06 eV, or 4% of HSE06's gap.", "states": [{"charge": 1, "method": "HSE06", "net_spin_μB": 0, "structure": "One H lies 0.88 Å inwards and 0.58 Å sideways from a site of Se, with 2 Sn at 1.95 and 2.10 Å. From it, that site's other neighbours are 1 Sn at 3.75 Å. Around a taken site of Se, Sn–Sn has closed from 4.20 to 3.69 Å. Of the host's atoms, these have drawn together: Se–Sn from 3.37 to 2.82 Å. The sheet bends by 0.2 Å across the cell.", "Bader_charges_e": ["H -0.46"], "one_electron_levels_in_the_gap_eV": {"HSE06": [], "r²SCAN+rVV10 with spin–orbit coupling": []}, "charge_correction_eV": 0.42, "nearest_atoms": ["H 0.00 0.00 0.22", "Sn -0.43 -0.44 -1.63", "Sn 1.25 1.48 1.03", "Se 1.51 2.19 -1.52", "Sn -2.90 2.08 1.37", "Sn 1.52 -2.74 1.22", "Se 1.54 -2.39 -1.46", "Sn -2.60 -2.77 1.48", "Se 3.51 -0.09 1.02", "Se -2.56 -2.20 -1.14", "Se -2.62 2.14 -1.29", "Sn 3.67 -0.53 -1.64"], "next_states_found": [{"higher_by_eV": {"HSE06": 0.12}, "net_spin_μB": 0, "structure": "One H lies 1.18 Å from the sheet's middle plane, leaning from its nearest atom, with 1 Sn at 1.90 Å. A site of Se is empty, and around it Sn–Sn is 3.87 (×2) and 4.52 Å, against 4.20 Å in the perfect sheet. Of the host's atoms, these have drawn together: Se–Sn from 3.37 to 2.85 Å (×2). The sheet bends by 0.3 Å across the cell."}]}, {"charge": 0, "method": "HSE06", "net_spin_μB": 1, "structure": "One Sn lies 1.35 Å inwards from a site of Sn, with 1 H at 1.88 Å, 2 Se at 2.71 and 3.05 Å and 1 Sn at 3.16 Å. One H lies 1.40 Å from the sheet's middle plane, leaning from its nearest atom, with 1 Sn at 1.88 Å. A site of Se is empty, and around it Sn–Sn is 4.24 Å, against 4.20 Å in the perfect sheet. Those two sites are 2.70 Å apart. Of the host's atoms, these have drawn together: Se–Sn from 3.37 to 2.89 Å. The sheet bends by 0.3 Å across the cell.", "largest_moments_μB": ["Sn 0.35", "Sn 0.24", "Se 0.09"], "Bader_charges_e": ["Sn +0.68", "H -0.47"], "one_electron_levels_in_the_gap_eV": {"HSE06": ["0.58: up, filled, 65% on Sn, 32% on Se", "1.37: down, empty, 69% on Sn, 28% on Se"], "r²SCAN+rVV10 with spin–orbit coupling": ["0.46: filled", "1.03: empty"]}, "nearest_atoms": ["Sn -0.04 0.24 -0.05", "H 0.06 -0.83 1.49", "Sn 2.06 -2.16 1.67", "Sn -2.04 -2.10 1.69", "Se -1.92 -1.50 -0.93", "Sn -2.01 2.34 1.26", "Se 2.07 -1.76 -0.97", "Sn 2.21 2.71 1.09", "Se -0.02 -4.00 1.43", "Se 2.09 2.92 -1.56", "Se -2.18 2.89 -1.37", "Sn 4.10 0.10 -1.41", "Sn -4.15 0.24 -1.33"], "next_states_found": [{"higher_by_eV": {"HSE06": 0.0}, "net_spin_μB": 1, "structure": "One Sn lies 0.15 Å inwards and 1.14 Å sideways from a site of Sn, with 1 H at 2.01 Å, 1 Se at 2.67 Å and 1 Sn at 3.29 Å. From it, that site's other neighbours are 1 Se at 3.32 Å. One H lies 0.95 Å inwards and 0.45 Å sideways from a site of Se, with 2 Sn at 1.94 and 2.01 Å. From it, that site's other neighbours are 1 Sn at 3.51 Å. Those two sites are 2.82 Å apart. The sheet bends by 0.2 Å across the cell."}, {"higher_by_eV": {"HSE06": 0.04}, "net_spin_μB": 1, "structure": "One H lies 0.46 Å inwards and 1.06 Å sideways from a site of Se, with 2 Sn at 1.95 and 2.07 Å. From it, that site's other neighbours are 1 Sn at 3.35 Å. Around a taken site of Se, Sn–Sn has closed from 4.20 to 3.32 Å and Sn–Sn has closed from 4.20 to 3.57 Å. The sheet bends by 0.1 Å across the cell."}]}, {"charge": -1, "method": "HSE06", "net_spin_μB": 0, "structure": "One Sn lies 0.29 Å inwards and 0.27 Å sideways from a site of Se, with 1 H at 1.82 Å, 1 Se at 2.70 Å and 2 Sn at 2.93 and 3.00 Å. One H lies 1.09 Å outwards and 1.35 Å sideways from a site of Se, with 1 Sn at 1.82 Å. A site of Sn is empty, and around it Se–Se is 4.02 Å, against 4.20 Å in the perfect sheet. Those two sites are 2.70 Å apart. Of the host's atoms, these have drawn together: Se–Sn from 3.37 to 2.91 Å. The sheet bends by 0.3 Å across the cell.", "Bader_charges_e": ["Sn +0.36", "H -0.43"], "one_electron_levels_in_the_gap_eV": {"HSE06": ["0.23: filled, 66% on Sn, 32% on Se"], "r²SCAN+rVV10 with spin–orbit coupling": ["0.21 (×2): filled"]}, "charge_correction_eV": 0.43, "nearest_atoms": ["Sn 0.01 0.46 1.12", "H -0.27 -0.66 2.52", "Sn -1.82 -2.28 2.06", "Se -1.41 -1.25 -0.40", "Sn 2.42 2.22 1.35", "Sn -1.96 2.53 1.79", "Se 2.47 -1.90 -1.24", "Sn 2.41 -1.98 1.41", "Se 2.34 2.76 -1.24", "Se -1.91 2.86 -0.91", "Se 0.32 -3.96 1.55", "Sn -3.71 0.27 -1.03", "Se -4.02 0.68 1.59"], "next_states_found": [{"higher_by_eV": {"HSE06": 0.19}, "net_spin_μB": 0, "structure": "One Sn lies 1.41 Å from the sheet's middle plane, with 1 H at 2.02 Å, 1 Se at 2.75 Å and 2 Sn at 3.15 and 3.28 Å. One H lies 0.11 Å inwards and 1.17 Å sideways from a site of Se, with 2 Sn at 1.92 and 2.02 Å. From it, that site's other neighbours are 1 Sn at 2.98 Å. A site of Sn is empty, and around it Se–Se is 3.88 Å, against 3.95 Å in the perfect sheet. Those two sites are 2.82 Å apart. The sheet bends by 0.2 Å across the cell."}, {"higher_by_eV": {"HSE06": 0.28}, "net_spin_μB": 0, "structure": "One Sn lies 0.13 Å outwards and 0.99 Å sideways from a site of Se, with 1 H at 1.94 Å, 1 Se at 2.73 Å and 1 Sn at 3.06 Å. From it, that site's other neighbours are 1 Sn at 3.44 Å. One H lies 1.10 Å inwards and 0.48 Å sideways from a site of Se, with 2 Sn at 1.91 and 1.94 Å. A site of Sn is empty, and around it Se–Se is 3.98 Å, against 3.95 Å in the perfect sheet. Those two sites are 2.82 Å apart. Of the host's atoms, these have drawn together: Se–Sn from 3.37 to 2.90 Å. The sheet bends by 0.3 Å across the cell."}]}, {"charge": -2, "method": "HSE06", "net_spin_μB": 1, "structure": "One Sn lies 0.68 Å inwards and 0.33 Å sideways from a site of Se, with 1 H at 1.88 Å, 3 Sn at 2.96, 3.03 and 3.08 Å and 1 Se at 3.05 Å. One H lies 0.62 Å beyond the sheet's outer plane of atoms, leaning from its nearest atom, with 1 Sn at 1.88 Å. A site of Sn is empty, and around it Se–Se is 4.48 Å, against 4.20 Å in the perfect sheet. Those two sites are 2.70 Å apart. Of the host's atoms, these have drawn together: Se–Sn from 3.37 to 2.83 Å. Of the host's atoms, these have drawn apart: Se–Sn from 2.82 to 3.30 Å. The sheet bends by 0.2 Å across the cell.", "largest_moments_μB": ["Sn 0.34", "Sn 0.25", "Se 0.08"], "Bader_charges_e": ["Sn +0.22", "H -0.45"], "one_electron_levels_in_the_gap_eV": {"HSE06": ["0.24: up, filled, 61% on Sn, 37% on Se", "0.75: up, filled, 66% on Sn, 31% on Se", "0.30: down, filled, 63% on Sn, 35% on Se", "1.45: down, empty, 69% on Sn, 28% on Se"], "r²SCAN+rVV10 with spin–orbit coupling": ["0.22: filled", "0.27: filled", "0.68: filled", "1.19: empty"]}, "charge_correction_eV": 1.74, "nearest_atoms": ["Sn 0.18 0.31 0.66", "H -0.49 -0.53 2.21", "Sn -1.85 -2.18 1.97", "Sn 2.42 2.27 1.45", "Sn -1.73 2.44 1.38", "Se -1.78 -1.65 -0.63", "Sn 2.28 -1.78 1.29", "Se 2.63 -1.92 -1.37", "Se 2.41 2.77 -1.18", "Se -1.84 2.91 -1.27", "Se 0.33 -3.84 1.47", "Se -3.92 0.68 1.42", "Sn -3.79 0.13 -1.19"]}], "lowest_neutral_shapes_of_the_search": [{"method": "r²SCAN+rVV10, roughly, in the small cell", "above_the_lowest_eV": 0.0, "net_spin_μB": 1, "structure": "One Sn lies 1.05 Å inwards and 0.30 Å sideways from a site of Se, with 1 H at 1.84 Å, 2 Se at 2.72 and 3.00 Å and 2 Sn at 3.13 and 3.18 Å. One H lies 0.38 Å outwards and 1.39 Å sideways from a site of Se, with 1 Sn at 1.84 Å. A site of Sn is empty, and around it Se–Se is 3.86 Å, against 4.17 Å in the perfect sheet. Those two sites are 2.70 Å apart. The sheet bends by 0.2 Å across the cell."}, {"method": "r²SCAN+rVV10, roughly, in the small cell", "above_the_lowest_eV": 0.01, "net_spin_μB": 1, "structure": "One Sn lies 0.14 Å inwards and 1.19 Å sideways from a site of Sn, with 1 H at 1.98 Å, 1 Se at 2.67 Å and 1 Sn at 3.28 Å. From it, that site's other neighbours are 1 Se at 3.28 Å. One H lies 0.95 Å inwards and 0.39 Å sideways from a site of Se, with 2 Sn at 1.93 and 1.98 Å. From it, that site's other neighbours are 1 Sn at 3.49 Å. Those two sites are 2.81 Å apart."}, {"method": "r²SCAN+rVV10, roughly, in the small cell", "above_the_lowest_eV": 0.03, "net_spin_μB": 1, "structure": "One H lies 0.12 Å inwards and 1.33 Å sideways from a site of Se, with 1 Sn at 1.91 Å. From it, that site's other neighbours are 2 Sn at 3.74 and 3.90 Å. Around a taken site of Se, Sn–Sn has closed from 4.23 to 3.21 Å. Of the host's atoms, these have drawn together: Se–Sn from 3.36 to 2.87 Å. The sheet bends by 0.2 Å across the cell."}, {"method": "r²SCAN+rVV10, roughly, in the small cell", "above_the_lowest_eV": 0.04, "net_spin_μB": 1, "structure": "One H lies 0.47 Å inwards and 0.98 Å sideways from a site of Se, with 2 Sn at 1.96 and 2.04 Å. From it, that site's other neighbours are 1 Sn at 3.37 Å. Around a taken site of Se, Sn–Sn has closed from 4.23 to 3.34 Å and Sn–Sn has closed from 4.23 to 3.54 Å."}], "run_times": ["r²SCAN+rVV10 single point in our DFT code (48 atoms): 23 s on 4 vCPUs (AMD EPYC).", "r²SCAN+rVV10 rough relaxations of the search, up to eight in turn, in our DFT code, 16 runs (48 atoms): 267 to 1,895 s each on 4 vCPUs (AMD EPYC 9755).", "relaxations with a learned potential, and not DFT (48 atoms): 5 s on one shared H100.", "r²SCAN+rVV10 single point in our DFT code, 6 runs (100 atoms): 50 to 306 s each on 16 vCPUs (AMD EPYC, AMD EPYC 9755, Intel Xeon 6975P-C).", "r²SCAN+rVV10 relaxation in our DFT code, 13 runs (100 atoms): 203 to 887 s each on 16 vCPUs (AMD EPYC 9755, Intel Xeon 6975P-C).", "HSE06 single point in our DFT code (100 atoms): 19 s on one H200.", "HSE06 relaxation in our DFT code, 18 runs (100 atoms): 15 to 59 s each on one H100.", "HSE06 search for a lower electronic state in our DFT code, 5 runs (100 atoms): 47 to 61 s each on one H100.", "r²SCAN+rVV10 search for a lower electronic state in our DFT code, 5 runs (100 atoms): 359 to 655 s each on 16 vCPUs (AMD EPYC 9755, Intel Xeon 6975P-C).", "screened hybrid single point in our DFT code (100 atoms): 42 s on one H200.", "screened hybrid single point with a search for a lower electronic state in our DFT code, 4 runs (100 atoms): 66 to 171 s each on one H100.", "rev-vdW-DF2 single point in our DFT code (100 atoms): 72 s on 16 vCPUs (Intel Xeon).", "rev-vdW-DF2 relaxation with a search for a lower electronic state in our DFT code, 4 runs (100 atoms): 245 to 694 s each on 16 vCPUs (AMD EPYC 9755).", "r²SCAN+rVV10 spin–orbit single point in our DFT code (100 atoms): 14 s on one H200.", "r²SCAN+rVV10 spin–orbit single point with a search for a lower electronic state in our DFT code, 4 runs (100 atoms): 19 to 47 s each on one H100."]}